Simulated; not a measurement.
{"material": "Si₀.₂₅Ge₀.₇₅/Si₀.₅Ge₀.₅ on Si₀.₆₂₅Ge₀.₃₇₅(001)", "family": "junctions of silicon, germanium and tin", "design": {"substrate": "Si0.625Ge0.375", "face": "001", "first": "Si0.25Ge0.75", "second": "Si0.5Ge0.5"}, "junction": "Si₀.₂₅Ge₀.₇₅/Si₀.₅Ge₀.₅ on Si₀.₆₂₅Ge₀.₃₇₅(001)", "substrate": "Si0.625Ge0.375", "face": "001", "method": "VASP. Each layer is strained to the substrate's lattice and relaxed in r²SCAN+rVV10. Its band edges are HSE06's, plus the shift that spin–orbit coupling gives the valence edge in r²SCAN. A superlattice of the two, relaxed in r²SCAN, lines them up. An alloy's conduction edge is the centre of its lowest unfolded valley. Its valence edge comes from the centre of its cell's three top levels, split again by the standard three-band formula, with its parents' calculated splitting under this strain and the cell's own strength of spin–orbit coupling.", "check_against_measurements": {"summary": "Against 19 measured junctions on (001), the barrier for holes missed by 0.10 eV on average, which passed narrowly. Most were measured by only one laboratory each, 17 have pure silicon as one side, and only three differ in tin, by up to 10%. The four barriers for electrons all join silicon to alloys with at most 35% germanium, so those in germanium-rich or tin alloys are unchecked, as are junctions of germanium with its tin alloys, the (110) face and the gaps.", "properties": {"barrier for holes": {"bar": "met", "least_change_taken_as_resolved": "0.2 eV"}, "barrier for electrons": {"bar": "missed, with only four measured junctions against the six needed, though those were 0.05 eV off on average", "least_change_taken_as_resolved": "0.2 eV"}}}, "limits": "The atoms are at rest and the interfaces abrupt. Each layer is taken as coherent and uniform, whether or not it could be grown so. This method's gaps are mostly too small, by up to about 0.3 eV in cubic III–V compounds, 0.5 in cubic II–VI ones and 0.9 in ZnO, so it can close a narrow gap that is really open. Against the centre of the top levels in cells of 256 atoms, in r²SCAN without spin–orbit coupling, an alloy's valence edge was mostly within 0.04 eV, but up to 0.12 too low in alloys of very unlike anions, whose highest, partly localised level lay up to 0.18 above it. The small cell also mixes the valleys, so the conduction edge can lie 0.3 eV above the cell's lowest level, and is then uncertain by about 0.1.", "definition": "A barrier is the step in energy that a carrier meets in passing from the first layer into the second, as the mean of the superlattice's two interfaces. For electrons it is the second layer's conduction edge less the first's, and for holes the first layer's valence edge less the second's.", "barriers_eV": {"HSE06": {"electrons": -0.091, "holes": 0.246}, "HSE06 with spin–orbit coupling": {"electrons": -0.091, "holes": 0.266}}, "alignment_as_calculated": "of type II, with electrons in the second layer and holes in the first, whose edges lie 0.70 eV apart, though its smaller barrier is near enough to zero for the method's error to change the type", "first_layer": {"material": "Si0.25Ge0.75", "cell": "one special quasirandom structure of 32 atoms", "unstrained_a_by_Vegards_law_A": 5.596, "mean_strain_in_plane_percent": -1.47, "strain_along_growth_axis_percent": 0.85, "mean_tensile_stress_in_plane_GPa": -2.1, "mean_bond_lengths_A": {"Ge–Ge": 2.425, "Si–Ge": 2.388, "Si–Si": 2.353}, "band_gap_eV": {"HSE06": 0.869, "HSE06 with spin–orbit coupling": 0.79}, "HSE06_valleys_above_conduction_edge_eV": {"Δ": [0.0, 0.0, 0.19], "X": [0.14, 0.13, 0.27], "L": [0.23, 0.24, 0.23, 0.24], "Γ": [0.95]}, "splitting_of_top_two_valence_bands_from_its_parents_under_this_strain_eV": 0.096, "small_cells_own_highest_level_above_the_valence_edge_eV": -0.004, "structure_before_relaxing": {"cell_A": [[7.798, 0.0, 0.0], [0.0, 7.798, 0.0], [0.0, 0.0, 11.348]], "symbols": ["Ge", "Ge", "Ge", "Ge", "Si", "Ge", "Ge", "Ge", "Ge", "Ge", "Ge", "Ge", "Si", "Si", "Ge", "Ge", "Ge", "Ge", "Ge", "Si", "Ge", "Ge", "Ge", "Ge", "Ge", "Ge", "Si", "Ge", "Si", "Ge", "Si", "Si"], "positions_A": [[0.0, 0.0, 0.709], [1.949, 0.0, 2.128], [1.949, 1.949, 3.546], [0.0, 1.949, 4.965], [0.0, 0.0, 6.383], [1.949, 0.0, 7.802], [1.949, 1.949, 9.221], [0.0, 1.949, 10.639], [0.0, 3.899, 0.709], [1.949, 3.899, 2.128], [1.949, 5.848, 3.546], [0.0, 5.848, 4.965], [0.0, 3.899, 6.383], [1.949, 3.899, 7.802], [1.949, 5.848, 9.221], [0.0, 5.848, 10.639], [3.899, 0.0, 0.709], [5.848, 0.0, 2.128], [5.848, 1.949, 3.546], [3.899, 1.949, 4.965], [3.899, 0.0, 6.383], [5.848, 0.0, 7.802], [5.848, 1.949, 9.221], [3.899, 1.949, 10.639], [3.899, 3.899, 0.709], [5.848, 3.899, 2.128], [5.848, 5.848, 3.546], [3.899, 5.848, 4.965], [3.899, 3.899, 6.383], [5.848, 3.899, 7.802], [5.848, 5.848, 9.221], [3.899, 5.848, 10.639]]}, "structure_after_relaxing": {"cell_A": [[7.798, 0.0, 0.0], [0.0, 7.798, 0.0], [0.0, 0.0, 11.287]], "symbols": ["Ge", "Ge", "Ge", "Ge", "Si", "Ge", "Ge", "Ge", "Ge", "Ge", "Ge", "Ge", "Si", "Si", "Ge", "Ge", "Ge", "Ge", "Ge", "Si", "Ge", "Ge", "Ge", "Ge", "Ge", "Ge", "Si", "Ge", "Si", "Ge", "Si", "Si"], "positions_A": [[-0.004, -0.004, 0.706], [1.959, -0.002, 2.122], [1.976, 1.954, 3.563], [-0.001, 1.953, 4.996], [-0.008, -0.012, 6.356], [1.931, -0.006, 7.732], [1.947, 1.98, 9.128], [0.0, 1.957, 10.575], [-0.008, 3.904, 0.711], [1.954, 3.903, 2.116], [1.945, 5.846, 3.545], [-0.024, 5.844, 4.967], [0.016, 3.911, 6.376], [1.956, 3.905, 7.711], [1.977, 5.818, 9.147], [-0.022, 5.842, 10.547], [3.904, -0.035, 0.677], [5.841, -0.025, 2.152], [5.823, 1.958, 3.569], [3.9, 1.979, 4.972], [3.906, 0.018, 6.326], [5.866, -0.029, 7.76], [5.851, 1.953, 9.151], [3.899, 1.953, 10.57], [3.908, 3.934, 0.683], [5.845, 3.925, 2.146], [5.852, 5.841, 3.551], [3.921, 5.817, 4.943], [3.882, 3.883, 6.35], [5.841, 3.926, 7.738], [5.823, 5.843, 9.168], [3.921, 5.844, 10.542]]}}, "second_layer": {"material": "Si0.5Ge0.5", "cell": "one special quasirandom structure of 32 atoms", "unstrained_a_by_Vegards_law_A": 5.541, "mean_strain_in_plane_percent": -0.49, "strain_along_growth_axis_percent": 0.09, "mean_tensile_stress_in_plane_GPa": -0.6, "mean_bond_lengths_A": {"Ge–Ge": 2.434, "Si–Ge": 2.391, "Si–Si": 2.354}, "band_gap_eV": {"HSE06": 1.024, "HSE06 with spin–orbit coupling": 0.965}, "HSE06_valleys_above_conduction_edge_eV": {"Δ": [0.0, 0.0, 0.02], "X": [0.15, 0.15, 0.15], "L": [0.46, 0.46, 0.46, 0.46], "Γ": [1.54]}, "splitting_of_top_two_valence_bands_from_its_parents_under_this_strain_eV": 0.04, "small_cells_own_highest_level_above_the_valence_edge_eV": 0.002, "structure_before_relaxing": {"cell_A": [[7.798, 0.0, 0.0], [0.0, 7.798, 0.0], [0.0, 0.0, 11.133]], "symbols": ["Ge", "Si", "Ge", "Ge", "Ge", "Ge", "Si", "Ge", "Si", "Si", "Si", "Ge", "Si", "Ge", "Ge", "Ge", "Ge", "Si", "Si", "Si", "Ge", "Ge", "Ge", "Si", "Si", "Si", "Ge", "Si", "Si", "Ge", "Si", "Si"], "positions_A": [[0.0, 0.0, 0.696], [1.949, 0.0, 2.087], [1.949, 1.949, 3.479], [0.0, 1.949, 4.871], [0.0, 0.0, 6.262], [1.949, 0.0, 7.654], [1.949, 1.949, 9.046], [0.0, 1.949, 10.437], [0.0, 3.899, 0.696], [1.949, 3.899, 2.087], [1.949, 5.848, 3.479], [0.0, 5.848, 4.871], [0.0, 3.899, 6.262], [1.949, 3.899, 7.654], [1.949, 5.848, 9.046], [0.0, 5.848, 10.437], [3.899, 0.0, 0.696], [5.848, 0.0, 2.087], [5.848, 1.949, 3.479], [3.899, 1.949, 4.871], [3.899, 0.0, 6.262], [5.848, 0.0, 7.654], [5.848, 1.949, 9.046], [3.899, 1.949, 10.437], [3.899, 3.899, 0.696], [5.848, 3.899, 2.087], [5.848, 5.848, 3.479], [3.899, 5.848, 4.871], [3.899, 3.899, 6.262], [5.848, 3.899, 7.654], [5.848, 5.848, 9.046], [3.899, 5.848, 10.437]]}, "structure_after_relaxing": {"cell_A": [[7.798, 0.0, 0.0], [0.0, 7.798, 0.0], [0.0, 0.0, 11.092]], "symbols": ["Ge", "Si", "Ge", "Ge", "Ge", "Ge", "Si", "Ge", "Si", "Si", "Si", "Ge", "Si", "Ge", "Ge", "Ge", "Ge", "Si", "Si", "Si", "Ge", "Ge", "Ge", "Si", "Si", "Si", "Ge", "Si", "Si", "Ge", "Si", "Si"], "positions_A": [[0.0, -0.0, 0.75], [1.966, -0.028, 2.106], [1.98, 1.964, 3.44], [-0.03, 1.98, 4.832], [-0.0, -0.0, 6.243], [1.967, 0.031, 7.656], [1.98, 1.967, 9.038], [0.031, 1.98, 10.422], [0.0, 3.899, 0.745], [1.964, 3.927, 2.054], [1.98, 5.833, 3.44], [0.031, 5.818, 4.832], [0.0, 3.899, 6.24], [1.964, 3.869, 7.596], [1.979, 5.832, 9.039], [-0.031, 5.818, 10.422], [3.899, 0.0, 0.691], [5.832, 0.028, 2.106], [5.818, 1.965, 3.44], [3.926, 1.979, 4.831], [3.899, 0.0, 6.184], [5.831, -0.031, 7.656], [5.819, 1.966, 9.039], [3.871, 1.979, 10.42], [3.899, 3.899, 0.692], [5.834, 3.871, 2.054], [5.818, 5.834, 3.44], [3.872, 5.819, 4.831], [3.899, 3.899, 6.187], [5.834, 3.929, 7.596], [5.818, 5.831, 9.038], [3.927, 5.819, 10.42]]}}, "superlattice_before_relaxing": {"cell_A": [[7.798, 0.0, 0.0], [0.0, 7.798, 0.0], [0.0, 0.0, 33.569]], "symbols": ["Ge", "Ge", "Ge", "Ge", "Si", "Ge", "Ge", "Ge", "Ge", "Ge", "Ge", "Ge", "Si", "Si", "Ge", "Ge", "Ge", "Ge", "Ge", "Si", "Ge", "Ge", "Ge", "Ge", "Ge", "Ge", "Si", "Ge", "Si", "Ge", "Si", "Si", "Ge", "Ge", "Ge", "Ge", "Ge", "Ge", "Ge", "Ge", "Ge", "Ge", "Ge", "Si", "Ge", "Ge", "Si", "Ge", "Ge", "Si", "Ge", "Ge", "Ge", "Ge", "Si", "Ge", "Si", "Si", "Si", "Ge", "Si", "Ge", "Ge", "Ge", "Ge", "Si", "Si", "Si", "Ge", "Ge", "Ge", "Si", "Si", "Si", "Ge", "Si", "Si", "Ge", "Si", "Si", "Ge", "Si", "Ge", "Ge", "Si", "Si", "Si", "Ge", "Ge", "Si", "Si", "Si", "Si", "Si", "Ge", "Si"], "positions_A": [[7.794, 7.794, 0.706], [1.959, 7.795, 2.122], [1.976, 1.954, 3.563], [7.797, 1.953, 4.996], [7.79, 7.786, 6.356], [1.931, 7.792, 7.732], [1.947, 1.98, 9.128], [0.0, 1.957, 10.575], [7.79, 3.904, 0.711], [1.954, 3.903, 2.116], [1.945, 5.846, 3.545], [7.774, 5.844, 4.967], [0.016, 3.911, 6.376], [1.956, 3.905, 7.711], [1.977, 5.818, 9.147], [7.776, 5.842, 10.547], [3.904, 7.763, 0.677], [5.841, 7.773, 2.152], [5.823, 1.958, 3.569], [3.9, 1.979, 4.972], [3.906, 0.018, 6.326], [5.866, 7.769, 7.76], [5.851, 1.953, 9.151], [3.899, 1.953, 10.57], [3.908, 3.934, 0.683], [5.845, 3.925, 2.146], [5.852, 5.841, 3.551], [3.921, 5.817, 4.943], [3.882, 3.883, 6.35], [5.841, 3.926, 7.738], [5.823, 5.843, 9.168], [3.921, 5.844, 10.542], [7.794, 7.794, 11.994], [1.959, 7.795, 13.409], [1.976, 1.954, 14.85], [7.797, 1.953, 16.283], [7.79, 3.904, 11.998], [1.954, 3.903, 13.404], [1.945, 5.846, 14.832], [7.774, 5.844, 16.254], [3.904, 7.763, 11.964], [5.841, 7.773, 13.439], [5.823, 1.958, 14.856], [3.9, 1.979, 16.259], [3.908, 3.934, 11.97], [5.845, 3.925, 13.433], [5.852, 5.841, 14.838], [3.921, 5.817, 16.23], [7.798, 7.798, 17.681], [1.966, 7.77, 19.037], [1.98, 1.964, 20.371], [7.767, 1.98, 21.762], [7.798, 7.798, 23.173], [1.967, 0.031, 24.586], [1.98, 1.967, 25.969], [0.031, 1.98, 27.353], [7.798, 3.899, 17.676], [1.964, 3.927, 18.984], [1.98, 5.833, 20.371], [0.031, 5.818, 21.762], [7.798, 3.899, 23.171], [1.964, 3.869, 24.527], [1.979, 5.832, 25.97], [7.767, 5.818, 27.353], [3.899, 7.798, 17.622], [5.832, 0.028, 19.037], [5.818, 1.965, 20.371], [3.926, 1.979, 21.762], [3.899, 0.0, 23.115], [5.831, 7.767, 24.586], [5.819, 1.966, 25.97], [3.871, 1.979, 27.351], [3.899, 3.899, 17.622], [5.834, 3.871, 18.984], [5.818, 5.834, 20.371], [3.872, 5.819, 21.762], [3.899, 3.899, 23.118], [5.834, 3.929, 24.527], [5.818, 5.831, 25.969], [3.927, 5.819, 27.351], [7.798, 7.798, 28.773], [1.966, 7.77, 30.129], [1.98, 1.964, 31.463], [7.767, 1.98, 32.855], [7.798, 3.899, 28.768], [1.964, 3.927, 30.077], [1.98, 5.833, 31.464], [0.031, 5.818, 32.855], [3.899, 7.798, 28.714], [5.832, 0.028, 30.129], [5.818, 1.965, 31.464], [3.926, 1.979, 32.854], [3.899, 3.899, 28.715], [5.834, 3.871, 30.077], [5.818, 5.834, 31.463], [3.872, 5.819, 32.854]]}, "superlattice_after_relaxing": {"cell_A": [[7.798, 0.0, 0.0], [0.0, 7.798, 0.0], [0.0, 0.0, 33.569]], "symbols": ["Ge", "Ge", "Ge", "Ge", "Si", "Ge", "Ge", "Ge", "Ge", "Ge", "Ge", "Ge", "Si", "Si", "Ge", "Ge", "Ge", "Ge", "Ge", "Si", "Ge", "Ge", "Ge", "Ge", "Ge", "Ge", "Si", "Ge", "Si", "Ge", "Si", "Si", "Ge", "Ge", "Ge", "Ge", "Ge", "Ge", "Ge", "Ge", "Ge", "Ge", "Ge", "Si", "Ge", "Ge", "Si", "Ge", "Ge", "Si", "Ge", "Ge", "Ge", "Ge", "Si", "Ge", "Si", "Si", "Si", "Ge", "Si", "Ge", "Ge", "Ge", "Ge", "Si", "Si", "Si", "Ge", "Ge", "Ge", "Si", "Si", "Si", "Ge", "Si", "Si", "Ge", "Si", "Si", "Ge", "Si", "Ge", "Ge", "Si", "Si", "Si", "Ge", "Ge", "Si", "Si", "Si", "Si", "Si", "Ge", "Si"], "positions_A": [[7.791, 7.802, 0.711], [1.962, 7.812, 2.117], [1.976, 1.952, 3.575], [7.795, 1.954, 4.999], [7.789, 7.783, 6.353], [1.93, 7.792, 7.729], [1.946, 1.981, 9.126], [0.001, 1.958, 10.576], [7.793, 3.895, 0.709], [1.956, 3.886, 2.117], [1.947, 5.847, 3.53], [7.775, 5.843, 4.959], [0.016, 3.913, 6.374], [1.955, 3.905, 7.709], [1.977, 5.817, 9.145], [7.775, 5.841, 10.546], [3.907, 7.793, 0.664], [5.836, 7.772, 2.15], [5.822, 1.958, 3.567], [3.902, 1.981, 4.974], [3.907, 0.017, 6.324], [5.867, 7.767, 7.759], [5.852, 1.953, 9.15], [3.898, 1.953, 10.569], [3.905, 3.903, 0.671], [5.842, 3.926, 2.14], [5.849, 5.841, 3.547], [3.919, 5.816, 4.938], [3.881, 3.884, 6.349], [5.841, 3.927, 7.736], [5.824, 5.843, 9.167], [3.921, 5.845, 10.539], [7.796, 7.792, 11.994], [1.959, 7.791, 13.413], [1.982, 1.956, 14.843], [7.805, 1.971, 16.266], [7.79, 3.905, 12.001], [1.958, 3.907, 13.404], [1.946, 5.844, 14.846], [7.764, 5.827, 16.257], [3.904, 7.761, 11.963], [5.841, 7.773, 13.436], [5.818, 1.954, 14.859], [3.893, 1.971, 16.263], [3.909, 3.936, 11.967], [5.842, 3.925, 13.436], [5.851, 5.845, 14.837], [3.931, 5.823, 16.243], [7.794, 7.796, 17.69], [1.964, 7.774, 19.044], [1.976, 1.966, 20.375], [7.767, 1.981, 21.768], [7.799, 7.797, 23.175], [1.967, 0.031, 24.589], [1.98, 1.968, 25.971], [0.032, 1.983, 27.356], [7.794, 3.9, 17.668], [1.96, 3.921, 18.98], [1.98, 5.83, 20.367], [0.033, 5.817, 21.763], [7.799, 3.9, 23.173], [1.965, 3.869, 24.529], [1.979, 5.832, 25.971], [7.767, 5.816, 27.355], [3.903, 7.819, 17.646], [5.834, 0.027, 19.052], [5.821, 1.967, 20.376], [3.926, 1.98, 21.761], [3.898, -0.0, 23.115], [5.831, 7.767, 24.588], [5.819, 1.966, 25.972], [3.871, 1.982, 27.353], [3.903, 3.877, 17.633], [5.838, 3.872, 18.989], [5.819, 5.832, 20.377], [3.87, 5.818, 21.761], [3.898, 3.899, 23.117], [5.833, 3.93, 24.528], [5.818, 5.83, 25.972], [3.926, 5.816, 27.353], [7.799, 7.798, 28.771], [1.969, 7.771, 30.123], [1.985, 1.956, 31.464], [7.765, 1.952, 32.839], [7.799, 3.899, 28.775], [1.965, 3.927, 30.085], [1.982, 5.842, 31.465], [0.024, 5.847, 32.844], [3.898, 7.798, 28.709], [5.83, 0.03, 30.118], [5.812, 1.957, 31.46], [3.928, 1.956, 32.856], [3.898, 3.899, 28.72], [5.833, 3.87, 30.08], [5.817, 5.843, 31.453], [3.879, 5.844, 32.849]]}, "run_times": ["r²SCAN+rVV10 relaxation of a strained layer in VASP, 2 runs (32 atoms): 969 to 2,344 s each on 16 vCPUs (AMD EPYC).", "r²SCAN and HSE06 levels of a strained layer in VASP, 2 runs (32 atoms): 1,476 to 3,880 s each on 16 vCPUs (AMD EPYC).", "r²SCAN levels of a strained layer, without and with spin–orbit coupling, in VASP, 2 runs (32 atoms): 549 to 688 s each on 16 vCPUs (AMD EPYC).", "r²SCAN relaxation of the superlattice in VASP (96 atoms): 1,478 s on 60 vCPUs (AMD EPYC)."]}